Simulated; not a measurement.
{"formula": "Ca3PtCu3", "space_group": "C2/m", "property": "Bader charges", "method": {"name": "r²SCAN, with Bader's analysis of the density", "program": "our DFT code", "known_error": "In our tests on over 100 crystals, our DFT code's and VASP's mean charges of an element differed by 0.01 e in the median, and by about 0.3 e at most, in perchlorates, where our DFT code's match a calculation with all the electrons."}, "notes": ["Sites are numbered by element in the order of the structure's list, and are given only where an element's atoms differ by 0.05 e or more.", "A Bader charge is not an oxidation state: in a salt it's usually smaller, and in an alloy it also counts how the atoms share the space.", "Our own script averages the atoms' charges, and gives any maximum of the density on a bond between two like atoms of a non-metal or metalloid to those atoms.", "Electrons between the atoms, as in an electride, count as an atom's unless the density has a maximum there.", "The values leave out spin–orbit coupling."], "values": {"mean_charges_e": {"Ca": 1.35, "Pt": -1.47, "Cu": -0.85}, "charges_of_unlike_sites_e": {"Ca1": 1.38, "Ca2": 1.31, "Ca3": 1.35, "Cu1": -0.31, "Cu2": -1.23, "Cu3": -1.03}, "mean_basin_volumes_Å3": {"Ca": 15.1, "Pt": 29.2, "Cu": 25.6}}, "structure": {"cell": {"a": 10.333, "b": 4.253, "c": 14.61, "beta": 109.75}, "sites": [["Ca", "4i", 0.046, 0, 0.3925], ["Ca", "4i", 0.1069, 0, 0.9226], ["Ca", "4i", 0.2576, 0, 0.2402], ["Pt", "4i", 0.2528, 0, 0.615], ["Cu", "4i", 0.3711, 0, 0.4632], ["Cu", "4i", 0.406, 0, 0.9233], ["Cu", "4i", 0.4504, 0, 0.7718]], "relaxed_in": "r²SCAN", "starting_structure": "a calculated one from the Alexandria database"}, "ground_state": {"method": "r²SCAN", "program": "our DFT code", "energy_above_hull_meV_per_atom": 88, "magnetic_order": "none"}, "run_times": {"this_property": ["Our DFT code, r²SCAN single point with Bader charges (14 atoms, 288 k-points): 34 s on 16 vCPUs (Intel Xeon)."]}}